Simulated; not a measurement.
{"formula": "GdCu2Sn2", "space_group": "P4/nmm", "property": "surface energy and work function", "of": {"face": "(1 0 0)", "termination": "GdCu2Sn2, with GdCu2Sn2 at 2.19 Å beneath it as cut"}, "method": {"name": "r²SCAN on a slab", "program": "dft", "known_error": "In our r²SCAN tests on four faces of Fe and Ni, work functions were 0.25 to 1.0 eV too low, and Fe's mean surface energy matched measurement; other magnets' are untested."}, "notes": ["The slab was started in the crystal's magnetic order, and no other was tried at the face.", "The surface stress is rough: in our test on one face of a metal, it went from 0.8 to 1.9 N/m with the mesh and the thickness.", "The moments are sizes, for each element's outermost atoms, however deep those lie. Each is within a sphere whose radius is about 0.4 of its atom's shortest bond, so a change in that bond at the face changes the value by that alone.", "The cut breaks 12.9 Gd–Cu (3.34 to 3.37 Å), 12.9 Gd–Sn (3.31 to 3.55 Å), 8.6 Cu–Sn (2.58 to 2.63 Å), 4.3 Cu–Cu (3.10 Å) and 4.3 Sn–Sn (3.10 Å) bonds per nm², for the two new faces together.", "The slab is bare and stoichiometric. A learned potential (PET-OMat, with Tb for Gd) chose its cut and starting positions, from which r²SCAN relaxed it, with its middle held. A reconstruction may have been missed, and no other thickness was tried.", "The values leave out spin–orbit coupling.", "The remaining notes are on the crystal's structure and ground state.", "A real form can lie above another if it is made at high pressure or temperature. DFT can also misrank two forms, as r²SCAN puts rutile above anatase, and hcp Co above bcc.", "r²SCAN puts grey tin, the reference for Sn, about 0.1 eV per atom too far below white tin, the metal (against the real difference in Mehl et al., arXiv:2010.07168). So a metal's formation energy can be about 0.1 eV too high for each Sn atom, as our fit to measured intermetallics also finds, with a wide scatter. That changes its energy above the hull only where elemental Sn is a competing phase.", "r²SCAN can choose the wrong magnetic order in a metal."], "caution": "The crystal's structure or ground state is in some doubt; see the notes after the results.", "structure": {"origin_choice": 2, "cell": {"a": 4.382, "c": 10.632}, "sites": [["Gd", "2c", 0.25, 0.25, 0.2373], ["Cu", "2a", 0.75, 0.25, 0], ["Cu", "2c", 0.25, 0.25, 0.6376], ["Sn", "2b", 0.75, 0.25, 0.5], ["Sn", "2c", 0.25, 0.25, 0.8717]], "relaxed_in": "r²SCAN", "starting_structure": "a calculated one from the Materials Project", "slab": {"atoms": 30, "thickness_A": 13.1, "surface_cell": {"a": 4.38, "b": 10.63, "gamma": 90.0}}}, "values": {"surface_energy_J_per_m2": 0.99, "work_function_eV": 4.22, "tensile_surface_stress_averaged_over_directions_N_per_m": 2.1, "outer_atoms_move_out_from_slab_middle_A": {"Gd": -0.29, "Cu": -0.11, "Sn": 0.25}, "moment_within_spheres_of_topmost_atoms_μB": {"Gd": 7.18}, "their_moment_within_spheres_in_the_crystal_μB": {"Gd": 7.15}}, "ground_state": {"method": "r²SCAN", "program": "dft", "energy_above_hull_meV_per_atom": 20, "magnetic_order": "antiferromagnetic"}, "notes_on_the_results": {"notes": ["The remaining notes are on the crystal's structure and ground state.", "Another structure of this formula, one built by analogy with a form of GdCu₂Ge₂, in space group C2/m, lies 18 meV per atom below the crystal."]}, "run_times": {"this_property": ["The learned potential PET-OMat, first guess at the structure, which DFT may not use (10 atoms): 12 s on 4 vCPUs (AMD EPYC).", "The learned potential PET-OMat, screening and relaxations of candidate slabs, 3 runs (at most 96 atoms): from 37 s (1 face) to 5.5 min (13 faces) on 16 vCPUs (AMD EPYC), summing to 7.3 min.", "r²SCAN relaxation in a fixed cell, 3 runs (spin-polarised, cell with vacuum): from 22 s (10 atoms, 81 k-points, 4 steps) to 8.2 min (40 atoms, 27 k-points, 6 steps) on 16 vCPUs (Intel Xeon), summing to 13 min.", "r²SCAN single point, 6 runs (spin-polarised): from 18 s (10 atoms, 169 k-points, cell with vacuum) to 6.3 min (30 atoms, 78 k-points, cell with vacuum) on 16 vCPUs (Intel Xeon), summing to 18 min.", "Together these used 10 vCPU-hours.", "These runs were for 3 cuts of its faces together."]}}